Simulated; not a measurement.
{"formula": "SrCeI4", "space_group": "C2/c", "property": "magnetic moments under pressure", "method": {"name": "r²SCAN+U (U = 1 eV on Ce), from cells of slightly less and more volume with the shape and atoms relaxed, at 0 K", "program": "dft", "known_error": "In our tests of r²SCAN on three strongly magnetic metals, the net moment's fall with pressure was within 12% of the measured one in two of them, but three times too small in YFe₂, and in 29 crystals whose d ln m/d ln V was 1 or more, another meta-GGA found no magnetic order in half, and typically differed by a factor of two in the rest."}, "notes": ["The values leave out spin–orbit coupling.", "The remaining notes are on the crystal's structure and ground state.", "r²SCAN+U can choose the wrong magnetic order, or give one to a crystal that really has none."], "caution": "The crystal's structure or ground state is in some doubt; see the notes after the results.", "values": {"log_moment_slope_with_log_volume": 0.97, "hydrostatic_bulk_modulus_GPa": 21.8}, "structure": {"cell": {"a": 10.352, "b": 15.007, "c": 7.533, "beta": 124.67}, "sites": [["Sr", "4e", 0, 0.1356, 0.25], ["Ce", "4e", 0, 0.5012, 0.25], ["I", "8f", 0.1233, 0.3223, 0.5884], ["I", "8f", 0.1943, 0.0614, 0.7611]], "relaxed_in": "r²SCAN+U (U = 1 eV on Ce)", "starting_structure": "a measured one from the Crystallography Open Database"}, "ground_state": {"method": "r²SCAN+U", "program": "dft", "energy_above_hull_meV_per_atom": 0, "magnetic_order": "antiferromagnetic", "kind_of_order_is_decided_in_this_method": false}, "notes_on_the_results": {"notes": ["With 2% less and more volume (steps of 0.02 in ln V), and the shape and atoms relaxed, in the same magnetic order, the pressure changes by +0.46 and −0.41 GPa, which is a bulk modulus of 21.8 GPa. Each 1% of volume changes a by 0.33%, b by 0.36% and c by 0.36%, and the angles too.", "The integral of the spin density's size, which is 0.26 μB per atom, changes by −1.92% when squeezed and by +1.96% when stretched, so d ln m/d ln V is 0.97.", "The remaining notes are on the crystal's structure and ground state.", "The magnetic order is undecided, since the lowest states are too close to rank with confidence.", "An order of the f orbitals shifts atoms by up to 0.01 Å, which is averaged out in the structure that is given.", "The crystal comes out as a metal with its U, which suits insulators: a U favours moments, and an order of charges or orbitals that would open a gap can be missed."]}, "run_times": {"this_property": ["r²SCAN+U relaxation in a fixed cell, 9 runs (24 atoms, 120 k-points, spin-polarised): from 5.7 min (1 step) to 20 min (4 steps) on 32 vCPUs, summing to 2.1 h."]}}